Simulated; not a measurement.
{"formula": "Y2Pd2B2CN", "space_group": "P4mm", "property": "plasma frequency and Fermi velocity", "method": {"name": "r²SCAN", "program": "The DFT code and BoltzTraP2 26.3.1", "known_error": "In our tests on 28 metals, its plasma frequencies missed the measured ones by 13% in the median and were mostly too high, most of all in the magnets Fe and FeSn, at 1.7 and 2.6 times the measured."}, "notes": ["BoltzTraP2 interpolated the bands from 192 irreducible k-points. The sums over the Fermi surface are at 300 K, without spin–orbit coupling. The plasma frequency is Drude's, unscreened. All electrons are taken to have one mean free path λ, which isn't calculated. Correlations that make electrons heavier are left out."], "values": {"plasma_frequency_eV": 4.67, "rms_fermi_velocity_1e5_m_per_s": 6.08, "resistivity_times_mean_free_path_1e-16_ohm_m2": 14.3, "lowest_plasma_frequency_eV": 4.41, "highest_plasma_frequency_eV": 5.13, "resistivity_times_mean_free_path_along_best_axis_1e-16_ohm_m2": 12.3, "resistivity_times_mean_free_path_along_worst_axis_1e-16_ohm_m2": 15.6}, "structure": {"cell": {"a": 3.713, "c": 7.7}, "sites": [["Y", "1a", 0, 0, 0], ["Y", "1b", 0.5, 0.5, 0.3202], ["Pd", "2c", 0.5, 0, 0.6673], ["B", "1a", 0, 0, 0.4952], ["B", "1b", 0.5, 0.5, 0.8332], ["C", "1a", 0, 0, 0.3041], ["N", "1b", 0.5, 0.5, 0.0169]], "relaxed_in": "r²SCAN", "starting_structure": "a calculated one from the Open Quantum Materials Database"}, "ground_state": {"method": "r²SCAN", "program": "dft", "energy_above_hull_meV_per_atom": 73, "magnetic_order": "none"}, "notes_on_the_results": {"notes": ["The plasma frequency is 4.41 eV in the ab plane and 5.13 along c, with a root mean square of 4.67. On their own k-mesh, these sums have 0.30 states per eV and atom at the Fermi level.", "The resistivity times λ is 15.6 × 10⁻¹⁶ Ω m² in the ab plane and 12.3 along c, with a harmonic mean of 14.3."]}, "run_times": {"this_property": ["r²SCAN single point with band energies, 2 runs (8 atoms, 432 k-points): 25 s (bands at 75 k-points) and 36 s (bands at 192 k-points) on 4 vCPUs (Intel Xeon).", "r²SCAN single point with band energies (8 atoms, 432 k-points, bands at 320 k-points): 8 s on 16 vCPUs (AMD EPYC).", "BoltzTraP2, band interpolation and Boltzmann transport, 2 runs (8 atoms, 4 bands): 5 s (75 irreducible k-points) and 6 s (192 irreducible k-points) on 4 vCPUs (AMD EPYC).", "Together these used 6.9 vCPU-minutes."]}}